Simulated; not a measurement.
{"material": "amorphous Al₆₀Si₄₀ oxide", "family": "amorphous high-κ oxides", "design": {"base": "Al", "second": "Si", "second_percent": 40, "third": null, "third_percent": 0, "fourth": null, "fourth_percent": 0, "nitrogen": 0}, "nominal_atomic_percent": {"Al": 22.22, "O": 62.96, "Si": 14.81}, "method": "One cell of this glass, which learned potentials quenched from the melt and DFT then relaxed. One cell's values scatter about the glass's. Springs kept the hot anions from pairing. So fast a quench leaves more disorder than a real glass has, and the composition may really crystallise or unmix. VASP then calculated the cells in r²SCAN+rVV10 at one k-point, without spin. A cell counts as relaxed if no force is over 0.15 eV/Å. A learned potential proposes how the ions follow a strain or a field, and directions in which it slides are pinned. That can leave one cell's modulus a fifth too high. The moduli are Voigt's averages, an upper bound. Neighbours are counted within 1.32 times the cation's usual distance to its three nearest anions, and their means are over the cations. The mean bond length averages each kind of bond's median. The formation energy is from the elements' crystals and molecules, whose runs had their own cutoff and k-meshes, with no correction. The electrons' responses are plain r²SCAN's. The spectrum is of independent electrons on a finer mesh, with the empty bands raised by HSE06's shift. Tauc's line is fitted where α is 30,000 to 200,000 per cm, and no gap is given where it ends well below the cells' lowest transitions. The index is at 633 nm, from ε∞ in a finite field, with that spectrum's dispersion.", "check_against_measurements": {"summary": "Against measurements on dense films and bulk glasses of oxides and oxynitrides, this method's mean error, and its root-mean-square error in a change, were: density 1% low and 5% (45 cases); Young's modulus 18% low and 21% (29 cases); index 1% high and 3% (34 cases); dielectric constant κ 3% low and 37% (76 cases); Tauc gap 13% low and 23% (31 cases, and 1 with no value). Over amorphous materials of all sorts, they were 1% high and 2% for 50 bond lengths, and 1% high and 13% for 53 coordination numbers. No formation energy or thermal conductivity was compared.", "properties": {"density": {"bar": "met", "least_change_taken_as_resolved": "12%"}, "Young's modulus": {"bar": "missed, with an error in a change of 21% (23% among films), against a bar of 11% and 64% for predicting no change", "least_change_taken_as_resolved": "26%"}, "refractive index": {"bar": "missed, with an error in a change of 4.1% among films, against a bar of 3.5% and 19% for predicting no change", "least_change_taken_as_resolved": "7%"}, "dielectric constant κ": {"bar": "missed, with an error in a change of 37% (45% among films), against a bar of 15% and 90% for predicting no change", "least_change_taken_as_resolved": "57%"}, "Tauc gap": {"bar": "missed, with an error in a change of 23%, against a bar of 9% and 39% for predicting no change", "least_change_taken_as_resolved": "26%"}, "mean bond length": {"bar": "missed, with an error in a change of 2.7% among films, against a bar of 2% and 22% for predicting no change", "least_change_taken_as_resolved": "4%"}, "mean coordination number": {"bar": "missed, with an error in a change of 13% (15% among films), against a bar of 10% and 69% for predicting no change", "least_change_taken_as_resolved": "17%"}}}, "atoms_in_the_cell": {"Al": 22, "O": 63, "Si": 15}, "density_g_per_cm3": 2.833, "youngs_modulus_gpa": 122.025, "mean_coordination": 4.351, "mean_bond_length_angstrom": 1.746, "formation_energy_ev_per_atom": -3.075, "bulk_modulus_gpa": 78.291, "shear_modulus_gpa": 49.194, "failures": [], "structure_from_the_learned_potential": {"cubic_cell_side_angstrom": 10.603, "positions_angstrom": {"Al": [[2.833, 8.942, 9.063], [7.992, 6.022, 2.904], [10.098, 9.935, 4.244], [7.973, 2.647, 7.454], [2.327, 0.723, 5.086], [0.724, 2.077, 3.195], [9.214, 1.389, 10.01], [4.925, 3.696, 1.074], [3.365, 9.316, 2.705], [7.57, 7.577, 10.593], [9.772, 4.36, 3.644], [3.076, 1.699, 2.059], [8.95, 10.275, 7.487], [5.456, 0.654, 1.424], [6.525, 2.608, 9.735], [6.585, 8.422, 2.741], [2.155, 7.409, 0.505], [1.241, 0.526, 8.279], [5.438, 0.932, 6.911], [7.121, 0.567, 3.914], [8.128, 2.971, 1.804], [9.472, 1.88, 5.206]], "O": [[1.808, 0.816, 6.736], [3.57, 6.407, 6.309], [4.741, 5.338, 1.616], [2.39, 3.251, 8.863], [0.194, 4.286, 8.016], [6.195, 0.114, 5.457], [2.478, 1.958, 3.712], [3.82, 0.037, 1.641], [0.248, 1.799, 9.199], [5.598, 10.251, 8.126], [6.568, 8.999, 10.34], [7.844, 4.667, 4.242], [2.885, 9.874, 4.239], [9.638, 6.263, 3.808], [4.131, 1.744, 5.986], [5.415, 3.78, 4.908], [0.571, 3.989, 0.044], [6.312, 2.128, 7.883], [2.835, 3.356, 1.226], [4.429, 3.965, 7.358], [8.292, 4.354, 7.271], [7.843, 9.133, 6.846], [9.27, 1.33, 6.975], [3.777, 5.49, 9.429], [3.572, 6.17, 3.746], [6.303, 6.539, 3.376], [1.926, 8.854, 1.58], [7.028, 2.299, 3.275], [6.122, 0.91, 10.398], [0.459, 0.846, 4.585], [9.12, 7.828, 9.761], [8.252, 2.651, 9.255], [3.723, 7.825, 10.237], [1.248, 7.964, 9.661], [7.807, 7.518, 1.752], [4.694, 8.077, 2.428], [7.362, 8.745, 4.274], [6.452, 10.283, 2.501], [1.864, 5.926, 1.241], [4.805, 2.185, 1.978], [10.255, 9.581, 2.591], [9.597, 2.544, 3.466], [9.916, 6.273, 6.473], [2.851, 4.149, 5.315], [1.256, 0.973, 1.765], [8.2, 0.045, 9.098], [0.81, 3.942, 2.726], [5.239, 7.237, 8.136], [10.491, 9.964, 0.083], [8.779, 4.631, 2.042], [1.324, 6.354, 4.89], [2.351, 10.509, 9.442], [10.36, 8.532, 5.192], [8.698, 0.323, 4.562], [7.667, 2.467, 5.627], [10.164, 3.783, 5.472], [4.823, 3.26, 9.872], [8.916, 1.618, 1.058], [10.496, 9.69, 8.191], [5.374, 8.28, 5.832], [6.271, 6.412, 10.293], [3.196, 8.695, 7.424], [6.714, 3.385, 0.761]], "Si": [[3.815, 3.988, 8.829], [4.165, 3.375, 5.871], [9.768, 4.697, 6.812], [6.936, 3.403, 4.536], [1.539, 4.355, 1.319], [0.685, 10.051, 1.506], [4.319, 7.696, 6.893], [0.806, 3.38, 9.177], [4.812, 6.402, 2.783], [4.867, 6.706, 9.601], [10.393, 8.752, 9.567], [6.587, 10.27, 9.399], [10.432, 6.947, 5.089], [6.739, 9.123, 5.695], [2.783, 5.759, 5.077]]}}, "structure_relaxed_by_dft": {"cubic_cell_side_angstrom": 10.584, "positions_angstrom": {"Al": [[2.848, 8.94, 9.046], [7.992, 6.02, 2.893], [10.079, 9.929, 4.241], [7.949, 2.639, 7.445], [2.324, 0.733, 5.083], [0.718, 2.076, 3.191], [9.199, 1.376, 9.996], [4.919, 3.689, 1.074], [3.351, 9.299, 2.701], [7.575, 7.544, 10.567], [9.756, 4.357, 3.639], [3.07, 1.7, 2.054], [8.942, 10.255, 7.469], [5.445, 0.653, 1.424], [6.51, 2.597, 9.723], [6.582, 8.406, 2.722], [2.161, 7.403, 0.506], [1.25, 0.54, 8.271], [5.423, 0.914, 6.897], [7.103, 0.569, 3.908], [8.121, 2.961, 1.804], [9.449, 1.887, 5.2]], "O": [[1.804, 0.862, 6.729], [3.558, 6.382, 6.312], [4.719, 5.327, 1.606], [2.382, 3.242, 8.856], [0.189, 4.282, 8.006], [6.185, 0.103, 5.445], [2.474, 1.957, 3.707], [3.81, 0.038, 1.643], [0.242, 1.792, 9.189], [5.578, 10.217, 8.113], [6.565, 8.965, 10.326], [7.825, 4.669, 4.233], [2.872, 9.863, 4.234], [9.622, 6.264, 3.801], [4.126, 1.727, 5.963], [5.389, 3.777, 4.884], [0.557, 3.985, 0.054], [6.294, 2.106, 7.875], [2.832, 3.353, 1.221], [4.419, 3.948, 7.341], [8.265, 4.346, 7.27], [7.837, 9.109, 6.834], [9.247, 1.334, 6.964], [3.762, 5.489, 9.404], [3.574, 6.153, 3.75], [6.299, 6.524, 3.351], [1.917, 8.846, 1.577], [7.015, 2.294, 3.27], [6.107, 0.899, 10.38], [0.453, 0.855, 4.581], [9.119, 7.802, 9.728], [8.234, 2.639, 9.244], [3.731, 7.82, 10.224], [1.269, 7.962, 9.638], [7.813, 7.504, 1.742], [4.681, 8.064, 2.422], [7.363, 8.715, 4.256], [6.441, 10.263, 2.498], [1.855, 5.925, 1.246], [4.798, 2.183, 1.984], [10.228, 9.573, 2.588], [9.572, 2.545, 3.461], [9.891, 6.271, 6.465], [2.823, 4.132, 5.31], [1.253, 0.981, 1.755], [8.19, 0.038, 9.081], [0.81, 3.939, 2.732], [5.243, 7.225, 8.122], [10.47, 9.948, 0.073], [8.768, 4.625, 2.037], [1.319, 6.342, 4.88], [2.369, 10.51, 9.426], [10.35, 8.533, 5.197], [8.677, 0.328, 4.561], [7.639, 2.467, 5.622], [10.134, 3.781, 5.463], [4.819, 3.259, 9.857], [8.909, 1.606, 1.063], [10.495, 9.685, 8.167], [5.368, 8.248, 5.808], [6.271, 6.381, 10.276], [3.192, 8.684, 7.403], [6.703, 3.368, 0.768]], "Si": [[3.806, 3.982, 8.813], [4.145, 3.361, 5.854], [9.739, 4.695, 6.808], [6.915, 3.405, 4.526], [1.536, 4.353, 1.321], [0.678, 10.04, 1.5], [4.315, 7.676, 6.88], [0.798, 3.375, 9.167], [4.801, 6.39, 2.776], [4.867, 6.694, 9.588], [10.388, 8.735, 9.537], [6.577, 10.239, 9.384], [10.414, 6.947, 5.084], [6.734, 9.089, 5.678], [2.774, 5.743, 5.075]]}}, "run_times": ["melt and quench on the learned potential PET-MAD-S 1.6 (with VASP's single points, to correct its pressure), 4 runs (100 atoms): 6,080 to 8,054 s each on 4 vCPUs (AMD EPYC).", "r²SCAN+rVV10 relaxation in VASP, 6 runs (97 to 100 atoms): 155 to 364 s each on 16 vCPUs (AMD EPYC, Intel Xeon).", "r²SCAN response to a field in VASP, 4 runs (97 to 100 atoms): 439 to 1,642 s each on 16 vCPUs (AMD EPYC, Intel Xeon).", "r²SCAN+rVV10 force constants in VASP, 4 runs (97 to 100 atoms): 349 to 733 s each on 16 vCPUs (AMD EPYC).", "r²SCAN+rVV10 elastic constants in VASP, 6 runs (97 to 100 atoms): 532 to 925 s each on 16 vCPUs (AMD EPYC, Intel Xeon).", "HSE06 levels in VASP, 4 runs (97 to 100 atoms): 79 to 118 s each on 16 vCPUs (AMD EPYC, Intel Xeon).", "r²SCAN optical spectrum in VASP, 4 runs (97 to 100 atoms): 299 to 485 s each on 16 vCPUs (AMD EPYC).", "melt and quench on the learned potential PET-MAD-S 1.6, 2 runs (97 atoms): 4,345 to 4,425 s each on 4 vCPUs (Intel Xeon)."]}